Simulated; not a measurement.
{"formula": "AuAsF6", "space_group": "C2/c", "property": "band gap under pressure", "method": {"name": "r²SCAN, from cells of slightly less and more volume with the shape and atoms relaxed, at 0 K", "program": "dft", "known_error": "In our tests of r²SCAN on nine mostly stiff crystals without moments, the gap's dE/d ln V was on average 1.0 eV from the measured one and its dE/dP 7 meV per GPa, though a soft crystal's error per GPa can be many times that."}, "notes": ["The slopes leave out spin–orbit coupling, which can change them.", "The remaining notes are on the crystal's structure and ground state.", "In our tests on compounds of Rh, Ir, Pd, Pt or Au with oxygen or a halogen, the gap in r²SCAN was typically 30 to 50% narrower than HSE06's, which may itself be too wide.", "With spin–orbit coupling a gap in r²SCAN is usually too narrow, so it needn't be nearer the real one than the gap without."], "caution": "Some of these results are doubtful; see the notes after them.", "values": {"gap_slope_with_pressure_meV_per_GPa": null, "gap_slope_with_log_volume_eV": 2.37, "least_direct_gap_slope_with_log_volume_eV": 2.05, "hydrostatic_bulk_modulus_GPa": null}, "structure": {"cell": {"a": 9.859, "b": 4.762, "c": 10.036, "beta": 84.1}, "sites": [["Au", "4e", 0, 0.0142, 0.25], ["As", "4c", 0.25, 0.25, 0], ["F", "8f", 0.1285, 0.4277, 0.9226], ["F", "8f", 0.2149, 0.4535, 0.141], ["F", "8f", 0.1227, 0.0015, 0.564]], "relaxed_in": "r²SCAN", "starting_structure": "a calculated one from the Alexandria database"}, "ground_state": {"method": "r²SCAN", "program": "dft", "energy_above_hull_meV_per_atom": 52, "band_gap_eV": 2.16, "band_gap_with_spin_orbit_eV": 1.9, "magnetic_order": "none"}, "notes_on_the_results": {"notes": ["With 2% less and more volume (steps of 0.02 in ln V), and the shape and atoms relaxed, the pressure changes by +0.27 and −0.22 GPa, which is a bulk modulus of 12.2 GPa. Each 1% of volume changes a by 0.16%, b by 0.49% and c by 0.40%, and the angles too. Since layers, chains and molecules are too easily squeezed without dispersion forces, that modulus can't be trusted, and nor can a slope per GPa, so neither counts as a result.", "The r²SCAN gap changes by −48 meV when squeezed and by +47 meV when stretched, so dE/d ln V is 2.37 eV and dE/dP is −194.5 meV per GPa.", "The least direct gap changes by −41 meV when squeezed and by +40 meV when stretched, so its dE/d ln V is 2.05 eV and its dE/dP is −167.8 meV per GPa.", "In this method a strain lowers the structure's energy, so it is mechanically unstable, and these results are for it with its symmetry kept.", "The remaining notes are on the crystal's structure and ground state.", "The crystal's relaxation moved far from the starting structure."]}, "run_times": {"this_property": ["r²SCAN relaxation in a fixed cell, 9 runs (16 atoms, 180 k-points): from 6 s (2 steps) to 34 s (5 steps) on 16 vCPUs, summing to 2.9 min.", "r²SCAN single point with band energies, 3 runs (16 atoms, 50 k-points): from 4 s to 14 s (both of those: bands at 56 k-points) on 16 vCPUs, summing to 31 s.", "Together these used 54 vCPU-minutes."]}}